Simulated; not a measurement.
{"formula": "K5GaSn2", "space_group": "P2_1/m", "property": "refractive index and optical absorption", "method": {"name": "r²SCAN by independent particles, moved to HSE06's gap, without excitons, local fields, phonons or spin–orbit coupling", "program": "dft", "known_error": "In our tests on 54 crystals with direct gaps over 1.2 eV, it missed the refractive index measured below the gap by 3% on average, while Abbe numbers were about a quarter too high, and absorption near the edge was often only half the measured."}, "caution": "Some of these results are doubtful; see the notes after them.", "values": {"refractive_index_at_long_wavelengths": 3.21, "electronic_permittivity": 10.8, "refractive_index_at_589_nm": 2.3, "refractive_index_at_589_nm_by_polarisation": {"at 32° from c": 1.64, "along b": 2.58, "at 21° from a": 2.69}, "birefringence_at_long_wavelengths": 1.413, "birefringence_at_589_nm": 1.054, "abbe_number": null, "onset_of_direct_absorption_at_1_per_μm_eV": 0.79, "onset_above_band_gap_eV": 0.32, "onset_of_direct_absorption_at_10_per_μm_eV": 1.22, "direct_absorption_at_589_nm_per_μm": 39, "efficiency_of_an_ideal_solar_cell_0.5_μm_thick_by_direct_absorption_percent": 10.8}, "structure": {"cell": {"a": 6.403, "b": 10.92, "c": 9.879, "beta": 100.8}, "sites": [["K", "2e", 0.049, 0.25, 0.4939], ["K", "4f", 0.1919, 0.5818, 0.8945], ["K", "4f", 0.4024, 0.5781, 0.3064], ["Ga", "2e", 0.3081, 0.25, 0.1041], ["Sn", "2e", 0.1236, 0.25, 0.8533], ["Sn", "2e", 0.5111, 0.25, 0.3507]], "relaxed_in": "r²SCAN", "starting_structure": "a guess, made by putting other elements into another crystal's structure, and relaxing or resizing it with learned potentials"}, "ground_state": {"method": "r²SCAN", "program": "dft", "energy_above_hull_meV_per_atom": 0, "magnetic_order": "none"}, "notes_on_the_results": {"notes": ["Every transition is moved up by 0.03 eV, which makes the least direct gap 0.68 eV, as in HSE06. The band gap in HSE06 is 0.47 eV, and without phonons nothing is absorbed between the two.", "The transition across r²SCAN's least direct gap, at Γ, is forbidden or nearly so: its Kane energy 2|p|²/m is under 0.01 eV. The first transition at that point whose mean Kane energy is 1 eV or more lies 0.69 eV higher.", "Some polarisation reaches 1 per μm at 0.77 eV, and at 0.98 eV all of them do, a spread of 0.21 eV. The first polarisation lies at 3° from c and the last nearly perpendicular to the bc plane, 84° apart.", "Up to 8 eV, the mean ε₂, smoothed by 0.1 eV, has peaks of 17 at 1.6 eV, 8.8 at 2.6 eV and 3.1 at 5.6 eV.", "Light of 589 nm lies above the direct gap, so the index there is the real part of a complex one, which we haven't tested and which can change fast with the wavelength. The mean index doesn't rise from 656 nm to 486, where it is 2.74 and 2.50, so it has no Abbe number.", "The mean indices, the absorption, its onsets and the efficiency are from n and k averaged over the three principal polarisations, whose permittivities are the eigenvalues of the complex tensor. The electronic permittivity is the mean of those eigenvalues in the static limit, and so needn't be the mean index squared. At 589 nm the three polarisations have indices of 1.65, 2.58 and 2.67, and coefficients 4πk/λ of 78, 21 and 18 per μm. The principal polarisations aren't all linear here, so their indices differ from those of linear ones, which give the birefringence. The onsets that are given for single polarisations are for linear ones, which needn't be these. Where the polarisations differ much, a real film or powder can be far from their mean, depending on its grains' size and orientation. Strong transitions at lower photon energies push at least one polarisation's ε₁ near or below zero there. Local fields and those transitions' lifetimes would move and weaken that resonance, so the values at this wavelength are only rough.", "Sunlight (AM1.5G) offers 66.8 mA/cm² above the band gap of 0.47 eV, of which a film 500 nm thick on a mirror, with no reflection at its front, absorbs 55.5 by direct transitions. With only the radiative loss of a perfect absorber with that gap, a film's efficiency would be 10.8%.", "Spin–orbit coupling, which is left out, narrows the least direct gap by 0.08 eV, and may move the onsets by as much.", "The onsets share the error of HSE06's gap. In our tests on 27 semiconductors to which it gave under 1 eV, HSE06 missed the measured gap by 0.2 eV on average.", "The remaining notes are on the crystal's structure and ground state.", "In r²SCAN, a gap as narrow as this crystal's is often half the real one, or less."]}, "run_times": {"this_property": ["HSE06 single point with band energies (16 atoms, 20 k-points, bands at 8 k-points): 42 s on 32 vCPUs (Intel Xeon).", "r²SCAN single point with independent-particle optics (16 atoms, 60 k-points, 30-point k-mesh for the optics, 198 bands, k·p interpolation between the k-points): 23 s on 16 vCPUs (AMD EPYC).", "r²SCAN single point with independent-particle optics (16 atoms, 60 k-points, 1 k-point for the optics, 29 empty bands): 26 s on 16 vCPUs (Intel Xeon).", "Together these used 35 vCPU-minutes."]}}